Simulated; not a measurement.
{"formula": "Sr3Ag3Au8", "space_group": "Immm", "property": "electric field gradients and quadrupole couplings", "method": {"name": "r²SCAN", "program": "dft", "known_error": "These runs use's own PAW data, which differ from the ground state's."}, "notes": ["The gradients are for atoms at rest. Vzz is the tensor's principal value of largest size. A coupling is the size of eQVzz/h, for the isotope's tabulated quadrupole moment Q (Stone, IAEA, INDC(NDS)-0833, 2021). A site's number counts its element's sites in the structure's order.", "Spin–orbit coupling is left out, which can move the gradients at and beside Au. In our tests it moved some heavy elements' by next to nothing, and Bi's in Bi₂Se₃ by over half."], "caution": "Some of these results are doubtful; see the notes after them.", "structure": {"cell": {"a": 4.625, "b": 9.772, "c": 13.881}, "sites": [["Sr", "2a", 0, 0, 0], ["Sr", "4i", 0, 0, 0.2942], ["Ag", "2d", 0.5, 0, 0.5], ["Ag", "4h", 0, 0.1824, 0.5], ["Au", "8l", 0, 0.2835, 0.1268], ["Au", "8l", 0, 0.3609, 0.337]], "relaxed_in": "r²SCAN", "starting_structure": "a calculated one from the Alexandria database"}, "values": {"sites": {"Sr1": {"Vzz_1e21_V_per_m2": 1.58, "asymmetry": 0.43, "isotope": "87Sr", "quadrupole_coupling_size_MHz": 11.6, "highest_NQR_line_MHz": 1.91}, "Sr2": {"Vzz_1e21_V_per_m2": 1.06, "asymmetry": 0.4, "isotope": "87Sr", "quadrupole_coupling_size_MHz": 7.78, "highest_NQR_line_MHz": 1.28}, "Ag1": {"Vzz_1e21_V_per_m2": -6.73, "asymmetry": 0.08}, "Ag2": {"Vzz_1e21_V_per_m2": 4.78, "asymmetry": 0.59}, "Au1": {"Vzz_1e21_V_per_m2": 19.6, "asymmetry": 0.2, "Vzz_axis": "at 71° to its shortest bond (to Au)", "isotope": "197Au", "quadrupole_coupling_size_MHz": 259, "highest_NQR_line_MHz": 130}, "Au2": {"Vzz_1e21_V_per_m2": -14.3, "asymmetry": 0.83, "Vzz_axis": "towards a neighbouring Au", "isotope": "197Au", "quadrupole_coupling_size_MHz": 189, "highest_NQR_line_MHz": 105}}}, "ground_state": {"method": "r²SCAN", "program": "dft", "energy_above_hull_meV_per_atom": 21, "magnetic_order": "none"}, "notes_on_the_results": {"notes": ["By Löwdin's projections in the DFT code, Au1's d orbitals hold 9.76 electrons, and dxy + dx²−y² − (dxz + dyz)/2 − dz² is −0.01, with z along the axis of Vzz; Au2's d orbitals hold 9.75 electrons, and dxy + dx²−y² − (dxz + dyz)/2 − dz² is +0.01, with z along the axis of Vzz. These counts move charge from anions to cations, so they compare only between sites with like neighbours, and to about 0.03 electron. A positive imbalance makes Vzz more positive, but uneven p orbitals, which aren't counted, often outweigh it.", "The gradient at Au1 and Au2 is less sure than the known error says. Those of linear gold(I) were 11 to 38% too small, and those of square-planar gold(III) up to 1.9 mm/s off, most of all where the measured one is near zero.", "At Sr1, Sr2, Ag1 and Ag2, a coarser mesh of k-points may change the gradient by up to a quarter, or by 0.04 × 10²¹ V/m² where it is small.", "Where the asymmetry is near 1, Vzz's sign and axis say little."]}, "run_times": {"this_property": ["r²SCAN single point with electric field gradients (14 atoms, 675 k-points): 90 s on 4 vCPUs (Intel Xeon).", "r²SCAN single point with electric field gradients on a coarser k-mesh as a check (14 atoms, 288 k-points): 1.9 min on 4 vCPUs (Intel Xeon).", "r²SCAN single point (14 atoms, 288 k-points): 26 s on 16 vCPUs (Intel Xeon).", "Together these used 20 vCPU-minutes."]}}